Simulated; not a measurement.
{"formula": "Sr2ScCrO6", "space_group": "C2/m", "property": "magnetic ordering temperature, exchange couplings and magnons", "method": {"name": "r²SCAN+U (U = 1 eV on Cr) fit to collinear orders' energies, with a classical Monte Carlo", "program": "The DFT code and UppASD 6.0.2", "known_error": "On oxides and fluorides with a U it was mostly too low, and came within a quarter of the measured ordering temperature for 7 of 9 in our first test but only 1 of 11 in a second, where it gave 0.1 to 2 times the measured one, and it was far too high for a ferromagnetic iodide."}, "notes": ["The couplings are from the energies of collinear orders, with the relaxed crystal held. 14 runs were made, in cells of up to 40 atoms. The k-meshes have 42 to 81 points.", "The Curie–Weiss temperature is much rougher than an ordering temperature, and can have the wrong sign where couplings compete.", "A coupling's neighbours are the number of such pairs that an atom of its first site has, on average.", "With the same couplings, quantum spins S would have mean-field and Curie–Weiss temperatures (S + 1)/S times as large as these classical ones.", "With a U the couplings and magnons may still be too strong. Classical spins order too low, which can hide that in the temperature.", "The remaining notes are on the crystal's structure and ground state.", "r²SCAN+U can choose the wrong magnetic order, or give one to a crystal that really has none.", "With a U, an order of the d orbitals can distort a crystal far more than it really does."], "values": {"curie_temperature_K": 59, "mean_field_temperature_K": 76, "curie_weiss_temperature_K": 76, "model_keeps_the_order": true, "magnon_bandwidth_meV": 64, "spin_wave_stiffness_meV_Å2": 190, "exchange_stiffness_pJ_per_m": 0.63, "mean_spins_with_what_they_induce_μB": {"Cr": 1.0}, "chief_couplings": [{"pair": "Cr–Cr", "distance_Å": 5.53, "neighbours": 4, "J_meV": 2.52}, {"pair": "Cr–Cr", "distance_Å": 5.53, "neighbours": 4, "J_meV": 1.47}, {"pair": "Cr–Cr", "distance_Å": 5.58, "neighbours": 2, "J_meV": 1.64}, {"pair": "Cr–Cr", "distance_Å": 5.58, "neighbours": 2, "J_meV": -0.28}, {"pair": "Cr–Cr", "distance_Å": 7.76, "neighbours": 2, "J_meV": 0.44}]}, "structure": {"cell": {"a": 9.546, "b": 5.569, "c": 5.582, "beta": 125.64}, "sites": [["Sr", "4i", 0.2491, 0, 0.7481], ["Sc", "2a", 0, 0, 0], ["Cr", "2d", 0, 0.5, 0.5], ["O", "4i", 0.2668, 0, 0.2307], ["O", "8j", 0.018, 0.2607, 0.2799]], "relaxed_in": "r²SCAN+U (U = 1 eV on Cr)", "starting_structure": "a calculated one from the Alexandria database"}, "ground_state": {"method": "r²SCAN+U", "program": "dft", "energy_above_hull_meV_per_atom": 60, "magnetic_order": "ferromagnetic"}, "notes_on_the_results": {"notes": ["They are fitted to E = −Σ J e·e over pairs of unit vectors, so a positive J favours parallel spins. There are 5 couplings, out to 7.8 Å, which take in those of longer bonds. The fit misses the energies by 0.13 meV per spin, where those energies span 16 meV per spin.", "All of one atom's couplings add up to: Cr +19.6 meV.", "In the model this order is stable against every small turn, so no spiral, canting or other order lies lower.", "The magnons are from linear spin-wave theory without anisotropy. Their stiffness is the geometric mean of three principal values that run from 110 to 310 meV Å².", "The remaining notes are on the crystal's structure and ground state.", "The crystal's relaxation began in space group Fm-3m with 10 atoms in the primitive cell, and didn't keep that symmetry.", "In our tests on oxides of tetravalent or pentavalent Cr, so narrow a gap in r²SCAN with a U was typically a quarter of HSE06's. So it may be several times too narrow, though the only one that we could set against measurement was too wide."]}, "run_times": {"this_property": ["r²SCAN+U single point, 14 runs (spin-polarised): from 12 s (20 atoms, 81 k-points) to 72 s (40 atoms, 48 k-points) on 16 vCPUs, summing to 8.1 min.", "UppASD, classical Heisenberg Monte Carlo temperature scan with the model's ground state and spin waves (2 spins and 14 couplings per cell, supercells of some thousands of spins): 20 s on 16 vCPUs (AMD EPYC).", "Together these used 2.3 vCPU-hours."]}}